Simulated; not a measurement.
{"formula": "GaVSe3", "space_group": "P2_1/m", "property": "magnetic ground state among collinear orders", "method": {"name": "r²SCAN+rVV10", "program": "dft", "known_error": "On insulators without a U in our tests, it told rightly whether a magnet has a net moment or is an antiferromagnet in 124 of 135, missed measured ordered moments by 0.4 μB on average, and gave an order to 9 of 22 that really have none. Its competing phases and elements may have used any of our builds. Put on one zero, their energies agreed within 0.13 meV per atom in nine of ten, but about one magnetic run in fifty ended in another state."}, "notes": ["The moments are spins alone, and a site's is that within a sphere whose radius is about 0.4 of its atom's shortest bond.", "A label such as Se1 counts that element's sites, in the structure's order.", "Without a U, the gap in r²SCAN+rVV10 of a compound with moments on an open d shell can be several times too narrow."], "caution": "Some of these results are doubtful; see the notes after them.", "values": {"magnetic_order": "antiferromagnetic", "kind_of_order_is_decided_in_this_method": true, "net_moment_μB_per_formula_unit": 0.0, "site_moments_μB": {"V": [1.85, -1.85], "Se1": [0.03, -0.03], "Se2": [0.05, -0.05], "Se3": [0.11, -0.11]}, "list_of_orders": [{"order": "the ground state's order (spins opposed in none of the V–V pairs at 3.28 Å, none at 6.23 Å, all at 6.26 Å and none at 7.47 Å)", "energy_meV_per_magnetic_atom": -3.2}, {"order": "spins opposed in none of the V–V pairs at 3.28 Å, none at 6.23 Å, all at 6.26 Å and all at 7.47 Å", "energy_meV_per_magnetic_atom": -2.5}, {"order": "spins opposed in none of the V–V pairs at 3.28 Å, none at 6.23 Å, none at 6.26 Å and all at 7.47 Å", "energy_meV_per_magnetic_atom": -0.2}, {"order": "parallel spins", "energy_meV_per_magnetic_atom": 0}, {"order": "spins opposed in all of the V–V pairs at 3.28 Å, all at 6.23 Å, all at 6.26 Å and none at 7.47 Å", "energy_meV_per_magnetic_atom": 191}]}, "structure": {"cell": {"a": 6.265, "b": 3.747, "c": 9.885, "beta": 96.38}, "sites": [["Ga", "2e", 0.0127, 0.25, 0.2729], ["V", "2e", 0.4714, 0.25, 0.863], ["Se", "2e", 0.1694, 0.25, 0.6437], ["Se", "2e", 0.3857, 0.25, 0.2811], ["Se", "2e", 0.7633, 0.25, 0.0454]], "relaxed_in": "r²SCAN+rVV10", "starting_structure": "a calculated one from the Alexandria database"}, "ground_state": {"method": "r²SCAN+rVV10", "program": "dft", "energy_above_hull_meV_per_atom": 74}, "notes_on_the_results": {"notes": ["By their coarse meshes of k-points, the list's energies can be several meV off.", "Another structure of this formula, one built by analogy with a form of GaCrSe₃, in space group Pnma, lies 42 meV per atom below the crystal.", "Spins are parallel out to 6.23 Å, and opposed in all of the V–V pairs at 6.27 Å and in all at 7.02 Å. The spins form alternating (100) layers, 6.2 Å apart.", "This is the lowest state found from 11 collinear starts. The list's distances and energies, per V, are from rougher runs with fewer k-points, on the structure relaxed from parallel spins. With the two compared states relaxed and with the full k-points, this state lies 3.0 meV per V below parallel spins. The list leaves out further states, from +144 up."]}}